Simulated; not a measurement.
{"formula": "K2Zn2Be2Si3O11", "space_group": "Imma", "property": "large polarons", "method": {"name": "r²SCAN, by Fröhlich's model and Feynman's solution of it, from the band masses, the Born charges and the vibrations at Γ", "program": "dft", "known_error": "In our tests on six simple semiconductors and halides, the electrons' coupling lay within 20% of the value that follows from measurements in five (listed by Devreese, arXiv:cond-mat/0004497) and was half of it in CuCl (whose measured phonon we took from memory), and holes, edges of d or f bands and compounds of Pb, Bi or Po weren't tested."}, "notes": ["Masses are in electron masses, at the polar phonons' energy from each band edge, and α is the Fröhlich coupling. The model leaves out short-range forces, which can trap a carrier whatever its α.", "Here k is in the reciprocal vectors of the cell that is given.", "The remaining notes are on the crystal's structure and ground state.", "The gap in r²SCAN is typically 20 to 30% too narrow, by our tests."], "caution": "Some of these results are doubtful; see the notes after them.", "structure": {"cell": {"a": 6.754, "b": 9.63, "c": 14.974}, "sites": [["K", "4e", 0, 0.25, 0.0507], ["K", "4e", 0, 0.25, 0.6377], ["Zn", "8g", 0.25, 0.0995, 0.25], ["Be", "8f", 0.3255, 0, 0], ["Si", "4e", 0, 0.25, 0.4022], ["Si", "8h", 0, 0.0901, 0.8657], ["O", "4e", 0, 0.25, 0.8259], ["O", "8h", 0, 0.0092, 0.2243], ["O", "8h", 0, 0.1115, 0.464], ["O", "8i", 0.1974, 0.25, 0.3391], ["O", "16j", 0.1995, 0.0652, 0.9209]], "relaxed_in": "r²SCAN", "starting_structure": "a measured one from the Crystallography Open Database"}, "values": {"electron_frohlich_coupling": 2.7, "electron_polaron_binding_meV": 171, "electron_polaron_mass_m_e": 0.93, "hole_frohlich_coupling": null, "hole_polaron_binding_meV": null, "hole_polaron_mass_m_e": null, "mean_longitudinal_polar_phonon_meV": 61}, "ground_state": {"method": "r²SCAN", "program": "dft", "energy_above_hull_meV_per_atom": 0, "magnetic_order": "none"}, "notes_on_the_results": {"notes": ["ε∞ is 2.69 and ε₀ is 7.04, and 1/ε∞ − 1/ε₀, as a mean over directions, is 0.229. The longitudinal polar modes that screen most lie between 21 and 140 meV. One mean stands for them only roughly.", "Electrons, at Γ: the conductivity mass is 0.53, and α uses ⟨√m⟩² = 0.54. Summed over the polar modes, α is 2.70, and with a mean phonon of 61 meV the length √(ħ/2mω) is 10.8 Å. The polaron is bound by 171 meV, and its mass is 0.93.", "Holes, at Γ: the conductivity mass is 7.5, and α uses ⟨√m⟩² = 10. Summed over the polar modes, α is 11.70, and with a mean phonon of 62 meV the length √(ħ/2mω) is 2.4 Å. The polaron is bound by 1070 meV, and its mass is 6700. With the band's anisotropy, the coupling is taken to add to the polaron's mass as α = 15.38 would in a round band. By direction and band, the masses run from about 3.3 to 64 or more, so one mass stands for them only roughly. The polaron's binding and mass are unsure, since so strongly coupled a carrier may well trap itself and hop, which a large polaron's model doesn't describe. None of these numbers for the holes counts as a value, since in r²SCAN another valley at a point near k = (0.5, 0, 0.44), or a flat stretch of the band, lies within 0.05 eV of their edge, and the model leaves that out."]}, "run_times": {"this_property": ["r²SCAN DFPT Γ-point phonons, permittivity and Born charges with their ground state (40 atoms, 24 k-points, further k-points of its own for the field's response): 58 s on 16 vCPUs (AMD EPYC).", "r²SCAN single point with band energies, 2 runs (40 atoms, 24 k-points): 13 s (bands at 15 k-points) and 16 s (bands at 56 k-points) on 16 vCPUs.", "r²SCAN single point with band energies (40 atoms, 24 k-points, bands at 5 k-points): 23 s on 4 vCPUs (Intel Xeon).", "Together these used 25 vCPU-minutes."]}}